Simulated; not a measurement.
{"formula": "AcAgMo2O8", "space_group": "P-3m1", "property": "spin–orbit splittings at the band edges", "method": {"name": "r²SCAN with spin–orbit coupling", "program": "our DFT code", "known_error": "In our tests on 11 semiconductors with no atom heavier than tellurium, r²SCAN's split-off energies were typically 5% under the measured ones (in Carrier and Wei, arXiv:cond-mat/0403409), while its gaps are usually too narrow, and its spin splittings have had only one test against measurement (Sakano et al., arXiv:1205.3005)."}, "notes": ["The bands, and so the gap, were made self-consistent with spin–orbit coupling, with no atom moved.", "The crystal has an inversion, which with time reversal keeps every level twofold, so no band's spins are split.", "The remaining notes are on the crystal's structure and ground state.", "r²SCAN puts Cu's and Ag's filled d levels too high, so such a compound's gap is typically 0.8 to 1.5 eV too narrow, and can close."], "values": {"r²SCAN_gap_without_the_coupling_eV": 3.61, "r²SCAN_gap_with_the_coupling_eV": 3.55, "valence_top_at": "A", "conduction_bottom_at": "M", "valence_spin_splitting_meV": 0, "valence_spin_splitting_coefficient_α_eV_Å": 0, "conduction_spin_splitting_meV": 0, "conduction_spin_splitting_coefficient_α_eV_Å": 0}, "structure": {"cell": {"a": 6.145, "c": 6.817}, "sites": [["Ag", "1a", 0, 0, 0], ["Ac", "1b", 0, 0, 0.5], ["Mo", "2d", "1/3", "2/3", 0.1699], ["O", "2d", "1/3", "2/3", 0.919], ["O", "6i", 0.1743, 0.8257, 0.2561]], "relaxed_in": "r²SCAN", "starting_structure": "a calculated one from the Alexandria database"}, "ground_state": {"method": "r²SCAN", "program": "our DFT code", "energy_above_hull_meV_per_atom": 80, "magnetic_order": "none"}, "repeats": [{"of": "a study of the band edges with spin–orbit coupling", "report": ["VASP calculated the crystal again in r²SCAN with spin–orbit coupling, self-consistently and with no atom moved. VASP's levels were taken at the k-points of our DFT code's edges. The bands without the coupling are our DFT code's.", "Band gap with the coupling: 3.54 eV, indirect, from A to M. At the valence edge's k-point the direct gap is only 11 meV wider.", "Without the coupling, neither edge is a threefold level that lies clear of the other bands, so no split-off energy is given.", "The crystal has an inversion, which with time reversal keeps every level twofold, so no band's spins are split."]}], "notes_on_the_results": {"notes": ["Without the coupling, neither edge is a threefold level that lies clear of the other bands, so no split-off energy is given."]}, "run_times": {"this_property": ["Our DFT code, r²SCAN+SOC single point with band energies (12 atoms, 4×4×4 k-mesh, with a search for the band edges over many further k-points): 3.8 min on 16 vCPUs (Intel Xeon)."]}}